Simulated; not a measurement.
{"material": "amorphous SiO₂/largely crystalline HfO₂ with an oxide layer of 50% P and 50% Tc", "family": "dipole layers between amorphous silica and largely crystalline hafnia", "design": {"dopant": "P", "codopant": "Tc", "share": 50}, "added_cations_1e14_per_cm2": {"P": 3.63, "Tc": 3.63}, "method": "Learned potentials made this structure. NEP89 quenched the two films, and PET-MAD relaxed them, and then, with every mass set to 25 u, melted the middle of the stack at 5000 K, held it at 3200 K for 4.5 ps, cooled it to 1400 K in 9 ps and then to 100 K, and relaxed it. r²SCAN at 500 eV (PAW, Γ point, dipole correction) then relaxed it for up to 12 steps, towards 0.12 eV/Å. Atoms tagged 0 stayed where the potentials put them, and those tagged 2 moved as one body. The undoped stacks' and crystalline oxides' values were calculated beforehand in the DFT code, with the same PAW files. A threshold shift is the vacuum step of a blank, which is the same stack with a layer of HfO₂, less this stack's. In trials with P alone, no chain of bonds joined the silica to the hafnia in 3 of 16 cells. The shift of such a cell is that of two separate faces with the oxide between them, and not of a bonded gate stack. In trials with Tc alone, no chain of bonds joined the silica to the hafnia in 8 of 11 cells. The shift of such a cell is that of two separate faces with the oxide between them, and not of a bonded gate stack.", "check_against_measurements": "This method missed its check: for six elements, differences between mean shifts were 0.32 V off, where 0.25 was allowed and predicting no change gives 0.44. That supports a large change's direction, and not its size. The other quantities are unchecked. No measured shift was compared for P. No measured shift was compared for Tc.", "limits": "There is no silicon channel, gate metal or fixed charge, and the layer was put at the interface by hand. The potentials have no explicit long-range electrostatics. PET-MAD's energies favour large dipoles more than r²SCAN's do, so it probably exaggerates differences between layers. The slab's free faces can set its gap. The melt's height is fixed by an assumed volume for each oxide, which the added thickness mostly repeats.", "note": "This is one small glass. Its step scatters from glass to glass by 0.6 to 1.2 V, depending on the layer, so only the mean of many is a prediction. A state's shares are as the DFT code divides it among the atoms, and another division would give other shares.", "zero_of_the_shifts": "The blank only adds HfO₂ to HfO₂, which should shift nothing, yet its vacuum step lies 0.26 ± 0.05 V from that of the stack with no layer, for an unknown cause. So the zero of these shifts is unsure by about that much, and those from the blank were mostly more negative than the measured ones.", "r2SCAN": {"vacuum_step_hafnia_less_silica_eV": -1.982, "slab_gap_eV": 0.574, "highest_filled_state_shares": {"O": 0.95, "Si": 0.0, "Hf": 0.01, "P": 0.04, "Tc": 0.0}, "lowest_empty_state_shares": {"O": 0.49, "Si": 0.0, "Hf": 0.04, "P": 0.0, "Tc": 0.47}, "threshold_shift_V": 1.528, "largest_force_left_eV_per_angstrom": 0.098, "dopants": {"P": {"effective_coordination_number": 3.9, "oxygen_bond_angstrom": 1.531, "share_of_its_oxygens_on_Si": 0.2, "share_of_its_oxygens_on_Hf": 0.67}, "Tc": {"effective_coordination_number": 4.01, "oxygen_bond_angstrom": 1.735, "share_of_its_oxygens_on_Si": 0.0, "share_of_its_oxygens_on_Hf": 0.71}}, "Si_O_Si_bridges": 46, "oxygens_on_one_Si": 4, "O_O_bonds": 0}, "structure_from_the_learned_potentials": {"cell_angstrom": [10.5, 10.5, 32.0], "elements": "O O Si Si Si O O O Si O O Si O O Si O Si O Si Si O O O O O Si O Si O O O O Si O Si Si O O Si O O O O Si O O O O O O Si O O Si O O O O O O Si O Si O Si Si O O O Si Si O O O O O O O Hf O O Hf O Hf O Hf Hf O Hf O Hf Hf O O Hf O O O Hf O O O O O O Hf O O Hf O O Hf O O Hf O Hf O Hf O Hf Hf Hf O Hf O Hf O O O Hf O O O O O O O O O Hf O O Hf P O O O O O Tc O O P O P Tc Tc O O O O O O O O O P O O O Tc O O O O", "tags": "11100011100110011011101000011110000000100010011110101111001111101011100022111121112122111221121122212221122111211111211112212211121212112211111211111111111111111111111111111111", "positions_angstrom": [[4.121, 9.387, 10.769], [10.421, 2.963, 12.28], [0.862, 6.638, 11.204], [5.177, 0.056, 7.207], [10.236, 8.836, 7.593], [8.065, 0.122, 8.906], [2.785, 3.303, 12.448], [1.816, 0.005, 10.966], [6.15, 2.372, 11.755], [1.141, 4.42, 7.987], [4.697, 5.555, 6.026], [1.355, 3.534, 11.736], [0.616, 2.508, 15.055], [2.021, 5.082, 5.622], [1.091, 3.98, 6.42], [1.881, 7.871, 11.555], [4.256, 8.54, 13.987], [6.965, 6.523, 7.17], [9.012, 9.998, 10.079], [4.858, 4.677, 9.849], [1.087, 6.433, 9.606], [5.476, 10.496, 8.77], [8.036, 6.728, 9.573], [4.266, 1.364, 6.808], [8.49, 2.088, 7.177], [3.159, 6.142, 6.152], [2.283, 10.496, 5.836], [4.898, 0.23, 10.252], [1.222, 5.156, 11.767], [1.454, 2.63, 10.358], [5.106, 6.054, 10.671], [9.384, 10.019, 6.797], [2.674, 8.983, 6.35], [4.204, 9.258, 6.928], [2.622, 1.268, 6.82], [8.585, 3.684, 6.834], [8.774, 4.814, 8.014], [2.877, 6.382, 7.74], [2.244, 1.275, 9.989], [6.706, 0.15, 6.601], [2.934, 7.616, 5.468], [1.292, 8.655, 7.182], [9.424, 0.693, 11.142], [8.154, 0.487, 7.328], [1.854, 2.555, 6.242], [8.215, 8.893, 10.971], [3.228, 4.639, 9.635], [10.172, 0.271, 15.866], [5.594, 3.473, 10.668], [9.471, 7.399, 7.4], [4.071, 3.643, 13.42], [7.084, 4.106, 6.243], [7.184, 6.596, 12.087], [9.209, 1.886, 12.257], [6.059, 0.829, 11.209], [4.927, 7.583, 12.899], [10.009, 3.853, 5.987], [5.543, 4.683, 8.39], [3.17, 9.442, 13.189], [9.809, 6.909, 11.516], [8.294, 7.263, 11.081], [4.917, 5.034, 13.065], [2.704, 9.274, 11.614], [2.164, 1.002, 8.38], [5.565, 6.274, 12.215], [2.068, 5.464, 8.803], [7.752, 2.58, 12.024], [3.826, 1.448, 10.24], [5.225, 2.517, 13.084], [8.352, 6.4, 8.033], [6.032, 5.204, 6.916], [10.206, 9.215, 9.174], [9.327, 3.383, 24.887], [1.821, 10.244, 24.268], [1.648, 1.847, 22.84], [1.004, 3.311, 20.747], [7.266, 10.309, 16.149], [2.498, 4.817, 22.529], [3.263, 8.644, 24.717], [9.552, 7.165, 16.337], [5.028, 1.596, 18.533], [7.976, 6.835, 17.554], [9.905, 8.727, 26.532], [5.994, 3.919, 23.601], [1.851, 1.649, 26.193], [3.032, 1.607, 24.53], [8.813, 0.2, 17.398], [4.971, 5.773, 23.729], [1.66, 4.044, 16.016], [4.08, 3.426, 24.683], [8.638, 1.464, 24.682], [0.377, 0.077, 22.508], [0.292, 6.348, 21.274], [6.762, 4.8, 25.428], [5.815, 0.087, 23.656], [3.681, 2.799, 20.354], [9.718, 7.077, 24.646], [7.164, 7.79, 26.458], [5.889, 6.664, 25.506], [0.163, 7.839, 14.118], [9.832, 10.219, 24.392], [1.456, 3.599, 24.394], [1.932, 8.695, 26.347], [5.132, 4.633, 18.869], [2.593, 0.163, 17.977], [0.578, 6.97, 26.107], [1.675, 6.859, 24.408], [4.363, 1.095, 22.603], [5.611, 7.407, 22.443], [4.575, 7.234, 20.704], [1.844, 5.074, 26.416], [4.855, 0.942, 20.543], [6.562, 7.499, 18.929], [8.812, 3.674, 20.319], [7.723, 8.866, 20.276], [6.428, 9.312, 22.207], [8.671, 5.287, 24.648], [9.088, 10.232, 21.066], [8.446, 1.742, 20.856], [8.542, 1.666, 18.773], [1.992, 7.335, 21.403], [2.975, 5.22, 24.708], [0.463, 3.432, 26.088], [9.003, 5.896, 19.124], [8.334, 8.587, 25.053], [9.847, 1.467, 26.375], [4.821, 8.472, 19.043], [10.21, 4.476, 22.778], [6.593, 1.715, 21.272], [7.331, 10.38, 25.051], [8.993, 3.795, 18.128], [9.868, 5.258, 26.428], [8.531, 8.968, 18.405], [5.348, 8.435, 24.27], [7.346, 7.022, 24.024], [1.693, 8.346, 19.576], [3.893, 6.81, 25.768], [4.259, 0.068, 24.955], [2.897, 5.633, 16.521], [9.373, 1.663, 22.739], [8.98, 5.596, 21.081], [6.703, 2.056, 24.067], [5.272, 4.498, 21.637], [0.639, 10.317, 25.981], [2.876, 7.126, 16.476], [7.722, 4.643, 22.887], [9.208, 1.366, 13.839], [3.412, 7.928, 22.818], [4.18, 1.049, 15.888], [1.364, 0.621, 20.64], [1.171, 3.626, 22.386], [3.611, 7.65, 15.206], [0.619, 5.57, 15.169], [9.874, 1.651, 15.233], [7.778, 4.928, 17.118], [6.192, 9.212, 16.079], [4.441, 2.27, 16.997], [1.652, 10.087, 19.242], [3.478, 7.639, 17.756], [5.676, 3.236, 16.426], [5.223, 9.413, 17.219], [3.394, 3.605, 14.869], [5.443, 9.41, 14.706], [0.116, 10.309, 18.508], [2.93, 3.08, 17.432], [1.422, 7.666, 16.356], [0.907, 8.796, 22.108], [0.22, 7.058, 15.352], [0.294, 3.962, 17.513], [6.804, 7.818, 16.102], [6.168, 9.986, 19.757], [4.191, 4.469, 20.241], [8.878, 2.247, 16.265], [3.666, 9.876, 20.145], [7.62, 7.109, 21.352], [2.798, 5.467, 20.074]]}, "structure_after_r2SCAN": {"cell_angstrom": [10.5, 10.5, 32.0], "elements": "O O Si Si Si O O O Si O O Si O O Si O Si O Si Si O O O O O Si O Si O O O O Si O Si Si O O Si O O O O Si O O O O O O Si O O Si O O O O O O Si O Si O Si Si O O O Si Si O O O O O O O Hf O O Hf O Hf O Hf Hf O Hf O Hf Hf O O Hf O O O Hf O O O O O O Hf O O Hf O O Hf O O Hf O Hf O Hf O Hf Hf Hf O Hf O Hf O O O Hf O O O O O O O O O Hf O O Hf P O O O O O Tc O O P O P Tc Tc O O O O O O O O O P O O O Tc O O O O", "tags": "11100011100110011011101000011110000000100010011110101111001111101011100022111121112122111221121122212221122111211111211112212211121212112211111211111111111111111111111111111111", "positions_angstrom": [[4.117, 9.411, 10.724], [10.445, 3.068, 12.166], [0.885, 6.682, 11.192], [5.177, 0.056, 7.207], [10.236, 8.836, 7.593], [8.065, 0.122, 8.906], [2.828, 3.364, 12.47], [1.819, 0.068, 10.954], [6.206, 2.377, 11.685], [1.141, 4.42, 7.987], [4.697, 5.555, 6.026], [1.42, 3.609, 11.702], [0.777, 2.598, 14.839], [2.021, 5.082, 5.622], [1.091, 3.98, 6.42], [1.906, 7.922, 11.477], [4.333, 8.621, 13.836], [6.965, 6.523, 7.17], [9.03, 10.008, 10.058], [4.86, 4.682, 9.833], [1.069, 6.42, 9.6], [5.476, 10.496, 8.77], [8.054, 6.746, 9.573], [4.266, 1.364, 6.808], [8.49, 2.088, 7.177], [3.159, 6.142, 6.152], [2.283, 10.496, 5.836], [4.91, 0.249, 10.237], [1.308, 5.228, 11.79], [1.53, 2.695, 10.339], [5.145, 6.052, 10.644], [9.384, 10.019, 6.797], [2.674, 8.983, 6.35], [4.204, 9.258, 6.928], [2.622, 1.268, 6.82], [8.585, 3.684, 6.834], [8.774, 4.814, 8.014], [2.877, 6.382, 7.74], [2.274, 1.316, 9.972], [6.706, 0.15, 6.601], [2.934, 7.616, 5.468], [1.292, 8.655, 7.182], [9.491, 0.738, 11.053], [8.154, 0.487, 7.328], [1.854, 2.555, 6.242], [8.25, 8.919, 10.984], [3.229, 4.659, 9.651], [10.372, 0.359, 15.657], [5.604, 3.476, 10.64], [9.471, 7.399, 7.4], [4.176, 3.643, 13.366], [7.084, 4.106, 6.243], [7.225, 6.61, 12.084], [9.271, 1.957, 12.117], [6.094, 0.828, 11.178], [4.93, 7.611, 12.769], [10.009, 3.853, 5.987], [5.543, 4.683, 8.39], [3.199, 9.516, 13.126], [9.831, 6.921, 11.525], [8.325, 7.286, 11.07], [4.979, 5.06, 13.059], [2.703, 9.325, 11.562], [2.164, 1.002, 8.38], [5.613, 6.284, 12.172], [2.068, 5.464, 8.803], [7.804, 2.621, 11.912], [3.854, 1.479, 10.231], [5.314, 2.522, 13.034], [8.352, 6.4, 8.033], [6.032, 5.204, 6.916], [10.206, 9.215, 9.174], [9.513, 3.479, 24.561], [2.007, 10.339, 23.942], [1.807, 1.956, 22.514], [1.161, 3.37, 20.435], [7.446, 10.35, 15.894], [2.679, 4.928, 22.191], [3.45, 8.74, 24.39], [9.698, 7.32, 16.058], [5.18, 1.757, 18.234], [8.13, 6.899, 17.242], [10.092, 8.823, 26.205], [6.173, 4.001, 23.264], [2.038, 1.744, 25.867], [3.219, 1.703, 24.204], [8.99, 0.252, 17.145], [5.151, 5.861, 23.42], [1.792, 4.08, 15.9], [4.267, 3.521, 24.356], [8.824, 1.56, 24.356], [0.528, 0.158, 22.158], [0.439, 6.397, 20.979], [6.948, 4.895, 25.101], [5.997, 0.194, 23.334], [3.915, 3.02, 20.071], [9.904, 7.173, 24.32], [7.35, 7.886, 26.132], [6.075, 6.759, 25.18], [0.54, 7.877, 13.946], [10.018, 10.314, 24.065], [1.643, 3.695, 24.067], [2.119, 8.791, 26.02], [5.297, 4.847, 18.532], [2.772, 0.108, 17.633], [0.764, 7.066, 25.78], [1.861, 6.955, 24.082], [4.536, 1.228, 22.298], [5.817, 7.489, 22.132], [4.792, 7.298, 20.396], [2.03, 5.17, 26.09], [5.039, 1.095, 20.189], [6.77, 7.629, 18.643], [8.993, 3.734, 20.035], [7.907, 8.957, 19.987], [6.614, 9.408, 21.891], [8.858, 5.383, 24.322], [9.292, 10.319, 20.798], [8.594, 1.829, 20.563], [8.666, 1.711, 18.512], [2.126, 7.406, 21.149], [3.161, 5.316, 24.381], [0.65, 3.528, 25.761], [9.127, 5.955, 18.823], [8.52, 8.682, 24.727], [10.034, 1.562, 26.049], [5.019, 8.589, 18.768], [10.388, 4.51, 22.442], [6.748, 1.865, 21.006], [7.517, 10.476, 24.725], [9.111, 3.836, 17.844], [10.054, 5.353, 26.102], [8.763, 9.031, 18.148], [5.534, 8.531, 23.943], [7.533, 7.121, 23.703], [1.877, 8.409, 19.328], [4.08, 6.906, 25.442], [4.446, 0.163, 24.628], [3.099, 5.653, 16.286], [9.543, 1.759, 22.43], [9.126, 5.666, 20.761], [6.892, 2.157, 23.767], [5.525, 4.679, 21.297], [0.826, 10.412, 25.655], [3.054, 7.146, 16.327], [7.91, 4.738, 22.57], [9.327, 1.416, 13.686], [3.596, 8.021, 22.5], [4.412, 1.124, 15.636], [1.598, 0.692, 20.355], [1.371, 3.724, 22.055], [3.761, 7.757, 15.1], [0.74, 5.604, 15.064], [10.048, 1.731, 15.025], [7.962, 5.006, 16.785], [6.345, 9.284, 15.806], [4.588, 2.425, 16.664], [1.847, 10.138, 18.948], [3.682, 7.615, 17.61], [5.856, 3.397, 16.171], [5.37, 9.492, 16.946], [3.584, 3.501, 14.861], [5.58, 9.491, 14.453], [0.291, 10.402, 18.273], [3.046, 3.102, 17.284], [1.582, 7.656, 16.283], [1.032, 8.855, 21.845], [0.438, 7.116, 15.188], [0.452, 3.977, 17.379], [6.925, 7.876, 15.825], [6.382, 10.125, 19.466], [4.396, 4.692, 19.927], [9.058, 2.331, 16.06], [3.866, 10.007, 19.83], [7.789, 7.196, 21.058], [2.956, 5.632, 19.778]]}, "run_times": ["melt and quench of 2 cells with the learned potential PET-MAD, 64 runs (176 atoms): 3,109 to 8,227 s each on 4 vCPUs (AMD EPYC, Intel Xeon).", "r²SCAN relaxation, 126 runs (176 atoms): 161 to 2,006 s each on 16 vCPUs (AMD EPYC, Intel Xeon).", "HSE06 single point, 3 runs (176 atoms): 823 to 1,023 s each on 16 vCPUs (AMD EPYC)."]}